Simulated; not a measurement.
{"formula": "Zr3Zn3Ga", "space_group": "Imm2", "property": "orbital make-up of the electronic states", "method": {"name": "r²SCAN, with Löwdin's projections of the states", "program": "our DFT code", "known_error": "In our tests on 61 crystals, our DFT code and VASP agreed within 0.05 eV on a centre and 1 point on a share nine times in ten, but another choice of orbitals often changes a share by 10 to 60% of itself, and typically moves a centre by 0.1 eV, or by 0.3 for an early metal's d and 0.7 for a metal's p."}, "notes": ["Our DFT code projects the states on free atoms' orbitals, made orthogonal by Löwdin's method, and our own script averages over energy, so counts and shares are approximate.", "A shell's centre is the mean energy of the middle 80% of its filled states, over all its element's atoms, and its marks are the means around their 10% and 90% points. Its count includes its share of the bonds, so a formally empty shell has one too.", "In our tests against measurement (in arXiv:1505.05245 and arXiv:2007.11150), r²SCAN put the d states of Zn and Cd 1.6 to 3.2 eV too high.", "Energies are from the Fermi level, and states are counted down to −17 eV. A shell may have gaps between its marks, so its centre is a mean and needn't be a level. Weight in a distant band can pull a mark far out, and the centre too.", "Densities of states are of both spins, and are converged to about 5%, except beside narrow peaks and in dips. Those at the Fermi level are averaged over about 0.1 eV, so beside a steep edge they take in its tail.", "The rest of the states lies in shells that aren't named, such as most elements' outer s, or in no orbital, as between the atoms. Most metals' empty p shells aren't projected on, so their neighbours' counts and shares take in part of that weight."], "caution": "The crystal's structure or ground state is in some doubt; see the notes after the results.", "structure": {"cell": {"a": 3.324, "b": 4.172, "c": 18.323}, "sites": [["Zr", "2a", 0, 0, 0], ["Zr", "2a", 0, 0, 0.3981], ["Zr", "2b", 0, 0.5, 0.1998], ["Zn", "2a", 0, 0, 0.5576], ["Zn", "2a", 0, 0, 0.84], ["Zn", "2b", 0, 0.5, 0.7674], ["Ga", "2b", 0, 0.5, 0.6331]], "relaxed_in": "r²SCAN", "starting_structure": "a calculated one from the Alexandria database"}, "values": {"filled_shells": {"Zr 4d": {"electrons_per_atom": 3.3, "centre_eV": -1.5, "lower_mark_eV": -5.0, "upper_mark_eV": -0.2}, "Zn 3d": {"electrons_per_atom": 9.9, "centre_eV": -7.22, "lower_mark_eV": -7.6, "upper_mark_eV": -6.8}, "Ga 4s": {"electrons_per_atom": 1.3, "centre_eV": -6.86, "lower_mark_eV": -8.9, "upper_mark_eV": -2.9}, "Ga 4p": {"electrons_per_atom": 2.9, "centre_eV": -2.74, "lower_mark_eV": -6.4, "upper_mark_eV": -0.7}}, "states_at_the_fermi_level_per_eV_per_atom": 0.66, "mean_states_per_eV_per_atom_in_ranges_from_the_fermi_level": {"−1.5 to 0 eV": 0.79, "−0.3 to 0 eV": 0.94, "0 to 0.3 eV": 0.57, "0 to 1.5 eV": 0.49}, "shares_at_the_fermi_level_percent": {"Zr 4d": 77, "Ga 4p": 4, "Zn 3d": 1, "the rest": 17}, "states_at_the_fermi_level_per_eV_per_atom_of_its_element": {"Zr 4d": 1.18, "Zn 3d": 0.022, "Ga 4s": 0.013, "Ga 4p": 0.2}}, "ground_state": {"method": "r²SCAN", "program": "our DFT code", "energy_above_hull_meV_per_atom": 73, "magnetic_order": "antiferromagnetic"}, "notes_on_the_results": {"notes": ["Within 1.5 eV of the Fermi level the density of states, per eV and atom and averaged over about 0.1 eV, is highest (1.00) at −0.20 eV. It stays above half of that from −2.08 to +0.68 eV, which reaches beyond those 1.5 eV. Within 1.5 eV of the Fermi level it is lowest (0.38) at +0.95 eV.", "The remaining notes are on the crystal's structure and ground state.", "Only some starts reach its moments, and DFT often gives such a metal moments that the real one lacks, so this one's may not be real."]}, "run_times": {"this_property": ["Our DFT code, r²SCAN single point with density of states (14 atoms, 7×7×7 k-mesh, 13×13×13 k-mesh for the density of states, spin-polarised): 5.1 min on 16 vCPUs (AMD EPYC)."]}}